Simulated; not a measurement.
{"formula": "MgHgSe2", "space_group": "Cm", "property": "Bader charges", "method": {"name": "r²SCAN+rVV10, with Bader's analysis of the density", "program": "our DFT code", "known_error": "In our tests on over 100 crystals, our DFT code's and VASP's mean charges of an element differed by 0.01 e in the median, and by about 0.3 e at most, in perchlorates, where our DFT code's match a calculation with all the electrons."}, "notes": ["Sites are numbered by element in the order of the structure's list, and are given only where an element's atoms differ by 0.05 e or more.", "A Bader charge is not an oxidation state: in a salt it's usually smaller, and in an alloy it also counts how the atoms share the space.", "Our own script averages the atoms' charges, and gives any maximum of the density on a bond between two like atoms of a non-metal or metalloid to those atoms.", "The values leave out spin–orbit coupling.", "The remaining notes are on the crystal's structure and ground state.", "Without spin–orbit coupling, a narrow gap in r²SCAN+rVV10 of a compound of Sb, Te, Hg or Tl can be too wide as well as too narrow."], "caution": "The crystal's structure or ground state is in some doubt; see the notes after the results.", "values": {"mean_charges_e": {"Mg": 1.66, "Hg": 0.41, "Se": -1.04}, "charges_of_unlike_sites_e": {"Se1": -1.16, "Se2": -0.92}, "mean_basin_volumes_Å3": {"Mg": 6.5, "Hg": 26.1, "Se": 33.6}}, "structure": {"cell": {"a": 7.422, "b": 3.966, "c": 7.361, "beta": 113.04}, "sites": [["Mg", "2a", 0, 0, 0], ["Hg", "2a", -0.0147, 0, 0.4928], ["Se", "2a", 0.2511, 0, 0.8348], ["Se", "2a", 0.625, 0, 0.2738]], "relaxed_in": "r²SCAN+rVV10", "starting_structure": "a calculated one from the Alexandria database"}, "ground_state": {"method": "r²SCAN+rVV10", "program": "our DFT code", "energy_above_hull_meV_per_atom": 58, "magnetic_order": "none"}, "notes_on_the_results": {"notes": ["The remaining notes are on the crystal's structure and ground state.", "Another structure of this formula, one from Alexandria in space group Pmn2_1, lies 24 meV per atom below the crystal."]}, "run_times": {"this_property": ["Our DFT code, r²SCAN+rVV10 single point with Bader charges (4 atoms, 405 k-points): 28 s on 4 vCPUs (AMD EPYC)."]}}